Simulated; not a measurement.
{"film": "amorphous In–Ga oxide (In:Ga = 1:5)", "defect": "one Cl in place of an O", "series": "Cl atoms in place of O in amorphous In–Ga oxide (In:Ga = 1:5), from site to site", "method": "Plane-wave PAW DFT in our DFT code, at the one k-point (¼, ¼, ¼) and at the film's own fixed lattice. r²SCAN found the structures, with the middle of a smooth cutoff at 330 eV in the searches and then at 540 eV. HSE06, DD-PBE0 and HISS are single points at those structures, at 510 eV. DD-PBE0 has 1/ε∞ = 0.298 of exact exchange, by the film's calculated ε∞, and HISS is a double range-separated hybrid. An even number of electrons was relaxed without spin, and then tested for a lower magnetic state in r²SCAN, but not in the hybrids. \"HSE06, relaxed\" is no single point, but has each structure converged again in HSE06. At each charge DFT relaxed starting structures about the site. Where a first round of those gave a form of the wanted sort, with an even number of electrons, a learned potential proposed more. The lowest form of that sort was taken, which needn't be the lowest in the cell. Where hops were searched, it then settled, step by step, into any lower minimum that it reaches with its charge kept, either over less than 0.2 eV or, if that minimum is no hop away, by a way no higher than its lowest hop. The film wasn't annealed about it. At +1 it's the ion Cl⁻ at the chosen O's site, or within 2.5 Å of it. At −1, r²SCAN searched for a form that traps two further electrons on metals, of which one lies within 4.2 Å of that site or of the ion. Where there is none, or the level (+1/−1) lies over the conduction edge, it's a shallow donor as far as this search shows, and any such trap is at most metastable. Its starts had the ion at or beside its site, so that form and level are for an ion that has had no time to diffuse away. Parting into a neutral vacancy and a distant ion is often lower, and is estimated apart, where both were calculated. That adds the vacancy's formation energy to that of the added ion that is its cell's lowest in r²SCAN, with no interaction or barrier. Charge 0 wasn't searched, since all three traps of one electron that we tested gave it to the band in a larger cell. A formation energy has the Fermi level at the same method's conduction edge, counts Cl from ½Cl₂ and O from ½O₂ at rest, and has Kumagai and Oba's correction for a charge's images. A level (q/q′) is the Fermi level at which those charges' lowest forms tie. Unless they say otherwise, levels are counted from the same method's conduction edge in the perfect cell, with its atoms at rest, so a positive one is in the band. The valence edge is that cell's highest filled level, and a level under it means that the holes would rather be in the band. Two charges' forms may lie at different places, and what is calculated from both then includes the energy of that move. The edges are from a 2×2×2 mesh through Γ. Electrons that spread over more than a quarter of the atoms are the band's, and give no value. Atoms' charges and spins, lengths and harmonic wavenumbers are r²SCAN's, the last with all but the defect's own atoms held. A free energy adds the ideal gases, those atoms' modes and an O₂'s spin states, less the chosen O's three modes for each O of the film that those atoms include or replace, and no other change in the film's vibrations or edges. To see whether the glass itself had relaxed, each of r²SCAN's forms was undone and relaxed, which can miss a gain. A form one hop away wasn't, and may include one. It's the end of a hop that was recorded, and others may end lower. In, Ga and Zn count as bonded to O, F or N within 2.65, 2.35 and 2.5 Å, and to Cl within 0.35 more. Two anions are bonded within 2.1 Å, or 2.3 with Cl. A metal's count of O leaves out an added O₂. Its bond to O is broken or made if it passes that length by 0.15 Å on both sides. Coordinates are in Å from the middle of the defect's anions, or from the O that has most of a lone hole, as are a form's distances to the chosen site and to other forms. The film's change leaves out any atom that is added or taken out, with its bonds.", "film's_making": "The film is modelled by 8 cubic, periodic and stoichiometric cells of 180 atoms, with no surface and no hydrogen of their own. A learned potential cooled each from a melt, at 10 K/ps from 1,900 to 700 K, at no pressure. r²SCAN relaxed the cells to zero pressure, though a cube keeps a shear stress of about 1 GPa, and aged them: it put a vacancy (neutral, and +2) or a proton at each O, or a hydride beside each metal atom, relaxed, undid that and relaxed again, and kept any form that was over 0.04 eV lower with no O–O or metal–metal bond. A wider search can still find lower ones. A sputtered or ALD film isn't made so, and its structure may differ.", "known_errors": "At 30 sites of ten such defects in three compositions, r²SCAN's search was repeated with up to twice the starts and other random shakes. Of their 55 forms, 51 kept their energy within 0.05 eV. The other four differed by 0.3 to 0.5 eV (20 to 35% of r²SCAN's mean gap), two each way, so a search can miss a lower form. The two that fell were among the five traps beside F or Cl, so the level (+1/−1) may well be too high, there by 0.15 eV. In cells four times as large, relaxed again in r²SCAN at the lower cutoff and with no new search, 55 formation energies moved by 0.13 eV, and 39 levels by 0.12 (root mean squares; both about 9% of that gap). Those of charged added O, of two holes and of two trapped electrons moved by up to 0.5. At the same structures, 16 r²SCAN levels differed in VASP by 0.04 eV, and 47 formation energies by 0.08 (root mean squares; 3 and 6% of that gap). At 15 sites this defect's formation energy at +1 was higher there, by 0.13 eV (9%) on average, for a reason that we haven't traced. From each method's conduction edge, 27 two-electron levels of added O, and of N, F or Cl in an O's place, lay on average 0.60 eV higher in r²SCAN than in the RPA with G₀W₀'s edge, and 0.42 higher in HSE06 (20 and 14% of G₀W₀'s gap). DD-PBE0's and HISS's differed from the RPA's by 2 and 4% of it (root mean squares).", "lab_check": "No energy or level of this defect in an amorphous film was compared with a measurement, so those and their trends with composition are unchecked. In crystals, the enthalpies of making ZnCl₂, GaCl₃ and InCl₃ from their metals' oxides and Cl₂, with O₂ given off, were compared with measured ones, at 298 K and with r²SCAN's harmonic modes. HSE06's were 0.06 eV off for each Cl (a root mean square; 25% of these small enthalpies), within our bar of 0.2 eV, r²SCAN's 28%, DD-PBE0's 24% and HISS's 9%. HSE06's changes between metals were off by 12% of the measured changes, within our bar of 50%. None has dispersion, which would lower these open crystals, so errors may cancel there. HSE06's gap of amorphous InGaZnO₄ is 21% under measured ones, and DD-PBE0's and HISS's are 8 to 9% over.", "cell": {"atoms": "In12 Ga60 O108", "side_Å": 13.06, "film's_density_g/cm³": 5.5}, "site": "cell 4, site 140 (Ga4), an O that was chosen at random, apart from its cell's others", "that_O_in_the_perfect_film": {"its_metals_(and_how_many_O_each_has)": "Ga at 1.89 Å (4 O), Ga at 1.93 Å (5 O), Ga at 2.06 Å (5 O), Ga at 2.28 Å (5 O)", "Bader_charge_e": -1.36, "electron's_potential_energy_over_the_mean_at_O_eV": 0.18, "atoms_within_3.5_Å_of_it_xyz": "O 0.00 0.00 0.00; Ga -1.54 -0.11 1.09; Ga 1.72 -0.83 -0.33; Ga -0.83 -0.75 -1.73; Ga 0.93 1.68 1.23; O -2.33 -0.82 -0.45; O 2.32 0.55 0.87; O 0.87 -1.63 -1.86; O -0.24 2.70 0.19; O -0.47 0.90 -2.56; O -0.10 1.08 2.68; O 1.52 -2.45 0.69; O -1.16 -1.42 2.35; Ga -0.31 2.53 -1.65; O -2.36 1.45 1.50; Ga 0.37 -2.40 2.13"}, "cell's_gap_eV": {"r²SCAN": 2.01, "HSE06": 3.14, "DD-PBE0": 4.34, "HISS": 4.18, "HSE06, relaxed": 3.17}, "calculated_static_permittivity_in_the_correction": 11.8, "charges": [{"charge": "+1", "starting_structures": "44, of which 1 went to another place or bonding", "it_is": "a chloride ion", "its_anions": [{"atom": "Cl", "its_metals_(and_how_many_O_each_has)": "Ga at 2.31 Å (4 O), Ga at 2.56 Å (4 O), Ga at 2.67 Å (4 O)", "Bader_charge_e": -0.68}], "from_the_chosen_site_Å": 0.56, "film's_change": {"furthest_move": "Ga by 1.31 Å", "move_over_0.5_Å": "4 Ga and 6 O", "bonds_broken": "1 In–O and 5 Ga–O", "bonds_made": "5 Ga–O"}, "atoms_within_3.5_Å_xyz": "Cl 0.00 0.00 0.00; Ga 2.26 -0.47 -0.18; Ga -1.74 0.21 -1.87; Ga -2.20 0.15 1.52; O -2.67 -0.24 -0.28; O -0.42 1.43 -2.36; O 2.46 1.04 1.00; O 1.82 -2.03 0.87; O -1.08 -0.97 2.55; Ga 0.54 -1.83 2.23; Ga 1.18 2.19 1.59; O 2.05 -1.22 -1.89; O 0.05 3.14 0.46; O -2.06 1.95 1.65; Ga -0.08 3.00 -1.39; O 0.15 1.55 2.99", "its_own_atoms'_wavenumbers_cm⁻¹": [319, 210, 134], "formation_energy_eV": {"r²SCAN": 1.79, "HSE06": 2.0, "DD-PBE0": 2.42, "HISS": 2.28}, "of_which_the_images'_correction_in_r²SCAN_eV": 0.06, "to_add_for_a_free_energy_eV": {"against": "1 bar of Cl₂ and 0.2 bar of O₂"}}, {"charge": "−1", "starting_structures": "52, of which 31 shared their charge with a band, or had no bond to hold it", "it_is": "a chloride ion, with two electrons trapped near it", "its_anions": [{"atom": "Cl", "its_metals_(and_how_many_O_each_has)": "Ga at 2.41 Å (4 O), Ga at 2.43 Å (4 O)", "Bader_charge_e": -0.68}], "trapped_electrons": {"of_the_highest_filled_level": "Ga with 3 O has 31% (and gains 0.79 e), In with 5 O has 11% (and gains 0.29 e)", "closest_of_those_metals": "Ga–In at 2.73 Å, against 3.28 in the perfect film"}, "from_the_chosen_site_Å": 0.71, "film's_change": {"furthest_move": "O by 1.50 Å", "move_over_0.5_Å": "6 O, 2 Ga and 1 In", "bonds_broken": "1 In–O and 3 Ga–O", "bonds_made": "4 Ga–O"}, "atoms_within_3.5_Å_xyz": "Cl 0.00 0.00 0.00; Ga -1.45 0.31 -1.90; Ga 2.38 -0.39 -0.29; O -2.71 -0.05 -0.47; O 2.01 -1.89 0.83; O -0.12 1.49 -2.47; Ga -2.58 0.44 1.34; O 2.60 1.16 0.78; Ga 0.82 -1.59 2.37; Ga 1.35 2.29 1.43; O 2.17 -1.04 -2.04; O 0.21 3.23 0.30; O -2.20 -1.17 2.11; O 0.33 1.63 2.84; O -2.03 2.17 1.56; O -1.57 -2.96 -0.86; Ga 0.07 3.11 -1.55", "its_own_atoms'_wavenumbers_cm⁻¹": [286, 194, 134], "trapped_electrons'_Kohn–Sham_level_from_the_conduction_edge_eV": {"r²SCAN": -0.36, "HSE06": -0.92, "DD-PBE0": -1.91, "HISS": -1.39, "HSE06, relaxed": -1.02}, "formation_energy_eV": {"r²SCAN": 3.43, "HSE06": 3.32, "DD-PBE0": 2.85, "HISS": 3.18, "HSE06, relaxed": 3.27}, "of_which_the_images'_correction_in_r²SCAN_eV": 0.1, "to_add_for_a_free_energy_eV": {"against": "1 bar of Cl₂ and 0.2 bar of O₂"}}], "between_the_charges'_forms_in_r²SCAN_Å": {"+1 and −1": 0.2}, "levels_from_the_conduction_edge_eV": {"(+1/−1)": {"r²SCAN": 0.82, "HSE06": 0.66, "DD-PBE0": 0.21, "HISS": 0.45}}, "stablest_of_these_charges_at_the_conduction_edge,_before_any_hop": {"r²SCAN": "+1", "HSE06": "+1", "DD-PBE0": "+1", "HISS": "+1"}, "those_methods_agree_on_it": true, "formation_energy_of_this_site's_bare_vacancy,_before_any_settling_elsewhere,_by_charge_eV": {"+2": {"r²SCAN": 3.29, "HSE06": 3.5, "DD-PBE0": 4.52, "HISS": 4.39, "HSE06, relaxed": 3.56}, "0": {"r²SCAN": 3.97, "HSE06": 3.79, "DD-PBE0": 3.89, "HISS": 4.18, "HSE06, relaxed": 3.78}}, "energy_of_filling_it_from_½Cl₂,_with_electrons_at_the_conduction_edge_eV": {"from charge 0 to +1": {"r²SCAN": -2.18, "HSE06": -1.79, "DD-PBE0": -1.47, "HISS": -1.9}, "from charge +2 to +1": {"r²SCAN": -1.49, "HSE06": -1.5, "DD-PBE0": -2.1, "HISS": -2.11}}, "if_it_parts_into_that_vacancy_and_a_distant_ion": {"added_ions_compared_in_this_cell": 1, "formation_energy_of_the_lowest_at_−1_eV": {"r²SCAN": -1.76, "HSE06": -1.59, "DD-PBE0": -2.12, "HISS": -2.05, "HSE06, relaxed": -1.61}, "its_sum_with_the_neutral_vacancy's_eV": {"r²SCAN": 2.21, "HSE06": 2.2, "DD-PBE0": 1.77, "HISS": 2.12, "HSE06, relaxed": 2.17}, "that_sum_over_the_searched_form_at_−1_eV": {"r²SCAN": -1.22, "HSE06": -1.12, "DD-PBE0": -1.07, "HISS": -1.06, "HSE06, relaxed": -1.1}, "level_(+1/−1)_with_that_sum,_from_the_conduction_edge_eV": {"r²SCAN": 0.21, "HSE06": 0.1, "DD-PBE0": -0.32, "HISS": -0.08}}, "notes": ["At charge −1, in r²SCAN, the highest filled level lies within 0.55 eV of the conduction edge, so in a larger cell the band may take its electrons.", "At charge +1, relaxing in HSE06 led to another structure, with a move of 0.6 Å, so that has no value.", "At charge +1, the film doesn't go back once the defect is undone, but in r²SCAN stays 0.29 eV over where it began.", "At charge −1, the film doesn't go back once the defect is undone, but in r²SCAN stays 0.10 eV over where it began.", "At charge +1, r²SCAN's search also reached a form that is 0.56 eV lower, but isn't counted, as it has another place or bonding.", "In r²SCAN, HSE06, DD-PBE0 and HISS it's a shallow donor here, unless the ion can leave its site behind, and this form at −1 is at most metastable."], "note_on_the_runs": "A run of rough relaxations has up to four, with the time of all and the steps of the longest.", "run_times": ["rough r²SCAN relaxations of a search, in our DFT code, 43 runs (180 atoms): 165 to 2,230 s each on 4 vCPUs (AMD EPYC, Intel Xeon).", "relaxations with a learned potential, and not DFT (180 atoms): 6 s on one shared H100.", "r²SCAN relaxation and single point, in our DFT code, 4 runs (180 atoms): 237 to 333 s each on 8 vCPUs (AMD EPYC, Intel Xeon).", "single points in HSE06, DD-PBE0, HISS, with the search for lower states, in our DFT code, 2 runs (180 atoms): 48 to 66 s each on one H100.", "HSE06 relaxation and single point, in our DFT code, 2 runs (180 atoms): 25 to 37 s each on one H100.", "r²SCAN force constants by finite differences, in our DFT code, 3 runs (180 atoms): 258 to 459 s each on 8 vCPUs (AMD EPYC, Intel Xeon).", "the molecule Cl₂ in each method, with its modes, in our DFT code (2 atoms): 158 s on 8 vCPUs (AMD EPYC).", "the molecule O₂ in each method, in our DFT code (2 atoms): 52 s on one H200.", "rough r²SCAN relaxations of a search, in our DFT code (180 atoms): 13 s on one H200.", "r²SCAN relaxation and single point, in our DFT code (180 atoms): 11 s on one H200.", "single points in HSE06, DD-PBE0, HISS, with the search for lower states, in our DFT code (180 atoms): 37 s on one H200.", "HSE06 relaxation and single point, in our DFT code (180 atoms): 20 s on one H200.", "single points in r²SCAN, HSE06, DD-PBE0, HISS, with the search for lower states, in our DFT code (180 atoms): 137 s on one H200.", "single points in HSE06, with the search for lower states, in our DFT code (180 atoms): 36 s on one H200."]}